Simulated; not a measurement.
{"formula": "CaAgZnIn", "space_group": "F-43m", "property": "relaxed structure and formation energy", "method": {"name": "r²SCAN", "program": "dft", "known_error": "On alloys and other crystals with few anions or none in our tests, it missed measured formation enthalpies by 0.05 eV per atom and volumes by 1.5% on average. Its competing phases and elements may have used any of our builds. Put on one zero, their energies agreed within 0.13 meV per atom in nine of ten, but about one magnetic run in fifty ended in another state."}, "notes": ["A learned potential took the relaxation's first steps, and DFT finished it. No distortion of lower symmetry was looked for, except any that an order of spins or orbitals brings, so the crystal may be unstable against one.", "The hull is built from a list of measured and predicted phases of these elements, in the same method. Most of those were relaxed by a learned potential and then loosely by DFT, which in a few left the potential's cell as it was.", "In our tests the cohesive energies of 22 transition metals missed by 0.4 eV per atom on average, and a compound carries its elements' errors in proportion.", "The states at the Fermi level are averaged over about 0.1 eV.", "The formation energy is relative to fcc Ca, fcc Ag, hcp Zn and tetragonal In.", "Our list of phases has no other structure of this formula, so none was compared."], "structure": {"cell": {"a": 6.936}, "sites": [["Ca", "4a", 0, 0, 0], ["Ag", "4c", 0.25, 0.25, 0.25], ["Zn", "4d", 0.75, 0.75, 0.75], ["In", "4b", 0.5, 0.5, 0.5]], "relaxed_in": "r²SCAN", "before_relaxation": {"source": "a calculated one from the Alexandria database", "space_group": "F-43m", "cell": {"a": 7}, "sites": [["Ca", "4a", 0, 0, 0], ["Ag", "4c", 0.25, 0.25, 0.25], ["Zn", "4d", 0.75, 0.75, 0.75], ["In", "4b", 0.5, 0.5, 0.5]]}}, "values": {"formation_energy_eV_per_atom": -0.296, "energy_above_hull_meV_per_atom": 85, "cohesive_energy_eV_per_atom": 2.5, "band_gap_eV": 0.0, "states_at_fermi_level_per_eV_per_atom": 0.29, "unenhanced_sommerfeld_coefficient_mJ_per_K2_per_mol_of_atoms": 0.68, "density_g_per_cm3": 6.53, "volume_Å3_per_atom": 20.85, "magnetic_order": "none", "dimensions_of_bonding": 3, "is_polar": false, "nearest_neighbours_Å": {"Ca–Ag": 3.0, "Zn–In": 3.0}, "neighbours": {"Ca": "4 Ag at 3.00 Å, 4 Zn at 3.00 Å and 6 In at 3.47 Å", "Ag": "4 Ca at 3.00 Å, 4 In at 3.00 Å and 6 Zn at 3.47 Å", "Zn": "4 In at 3.00 Å, 4 Ca at 3.00 Å and 6 Ag at 3.47 Å", "In": "4 Zn at 3.00 Å, 4 Ag at 3.00 Å and 6 Ca at 3.47 Å"}, "lowest_mixture_of_other_formulas": [{"formula": "CaAg2Zn3", "space_group": "P6/mmm", "share_of_atoms": 0.5, "formation_energy_eV_per_atom": -0.238, "structure_is_from": "Alexandria"}, {"formula": "CaIn2", "space_group": "P6_3/mmc", "share_of_atoms": 0.25, "formation_energy_eV_per_atom": -0.594, "structure_is_from": "the Materials Project"}, {"formula": "CaAgIn", "space_group": "Pnma", "share_of_atoms": 0.25, "formation_energy_eV_per_atom": -0.455, "structure_is_by_analogy": true}], "energy_above_that_mixture_meV_per_atom": 85}, "notes_on_the_results": {"notes": ["No lower state came from starting with parallel spins."]}, "run_times": {"relaxation_and_ground_state": ["The learned potential PET-MAD, first guess at the structure, which DFT may not use (4 atoms): 10 s on 4 vCPUs (AMD EPYC).", "r²SCAN single point, 4 runs (4 atoms): from 3 s (7×7×7 k-mesh, spin-polarised, light settings) to 7 s (5×5×5 k-mesh, spin-polarised) on 4 vCPUs (AMD EPYC), summing to 21 s.", "r²SCAN relaxation, 2 runs (4 atoms): 8 s (432 k-points, 2 steps) and 17 s (14×14×14 k-mesh, 4 steps) on 4 vCPUs (AMD EPYC).", "r²SCAN single point with band energies (4 atoms, 8×8×8 k-mesh, bands at 108 k-points): 10 s on 4 vCPUs (AMD EPYC).", "Together these used 4.4 vCPU-minutes."]}}